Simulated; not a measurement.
{"formula": "Au4SnSb", "space_group": "P1", "property": "optical response and colour of a metal", "method": {"name": "r²SCAN", "program": "dft", "known_error": "In our tests on 21 metals, its reflectance near 633 nm missed the measured one by 4 percentage points in the median, but by 19 to 28 in copper, TiN and AuAl₂, and in an earlier test by 38 in VN."}, "notes": ["The spectrum is that of independent particles, without local fields or spin–orbit coupling. The free electrons' damping isn't calculated, but taken as 0.1 eV. The transitions between bands are smeared by 0.1 eV, and their lifetimes, which would smooth peaks and dips, are left out.", "A reflectance is a flat surface's at normal incidence, and the colour is that of its mirror reflection in daylight. They and ε are means over polarisations. The film is free-standing and has that mean ε, and the sunlight is AM1.5G. The sphere is far smaller than the wavelength, and a value for a range is a mean over photon energy.", "r²SCAN puts the filled d bands of Au too high, so any transitions from them begin too low, in a true metal by some tenths of an eV.", "The lowest plasmon is taken as the first energy at which ε₁ rises through zero with an ε₂ under 2, or under 5 if that zero is sharp. The strongest peak of energy loss can lie far higher. Over 8 eV ε₁ often grazes zero, so the plasmon can be many eV wide, and another zero could have counted. Its energy hasn't been tested against measurement."], "structure": {"cell": {"a": 4.187, "b": 4.838, "c": 7.67, "alpha": 77.93, "beta": 74.06, "gamma": 64.4}, "sites": [["Au", "1a", 0, 0, 0], ["Au", "1a", 0.0482, 0.2857, 0.6206], ["Au", "1a", 0.4138, 0.6889, 0.4888], ["Au", "1a", 0.6456, 0.5892, 0.1182], ["Sn", "1a", 0.2704, 0.2158, 0.2412], ["Sb", "1a", 0.6963, 0.8612, 0.7465]], "relaxed_in": "r²SCAN", "starting_structure": "a calculated one from the Alexandria database"}, "values": {"unscreened_plasma_energy_of_free_electrons_eV": 5.64, "least_unscreened_plasma_energy_over_polarisations_eV": 5.39, "polarisation_of_plasmon_and_onset": "none, as they are those of the mean ε", "lowest_plasmon_eV": 10.8, "interband_onset_eV": null, "reflectance_percent": {"450 nm": 69, "550 nm": 68, "633 nm": 68, "650 nm": 68}, "permittivity_at_633_nm": {"ε1": -13, "ε2": 22}, "interband_ε2": {"0.5 eV": 88, "0.75 eV": 63, "1 eV": 46, "1.25 eV": 34, "1.5 eV": 33, "2 eV": 21, "3 eV": 8.6, "5 eV": 5.1}, "plasmonic_quality_−ε1/ε2_at_633_nm": 0.57, "colour_CIELAB": {"L*": 86, "a*": 0, "b*": -1, "C*": 1}, "sunlight_absorbed_by_an_opaque_piece_percent": 29, "daylight_through_a_10_nm_film_percent": 20, "width_of_hyperbolic_range_eV": 0.0, "absorption_of_a_small_sphere_in_water_um2_per_um3": {"400 to 700 nm": 15, "700 to 1350 nm": 3.5}, "mean_interband_ε2_from_800_to_2500_nm": 50}, "ground_state": {"method": "r²SCAN", "program": "dft", "energy_above_hull_meV_per_atom": 49, "magnetic_order": "none"}, "notes_on_the_results": {"notes": ["The free electrons' plasma energy is 5.64 eV (5.9 along a, 5.6 at 33° from b and 5.4 at 24° from c). With the transitions between bands, the lowest plasmon lies at 10.80 eV, where the mean ε₁ rises through zero and ε₂, with the free electrons' part, is 1.7.", "Up to 8 eV, the mean ε₂ of the transitions between bands has a local peak of 94 at 0.4 eV. It is already over 1 at 0.3 eV, the lowest energy that is looked at, so no onset is given. A clear window, in which it stays under 1 just above the plasmon, is looked for only where the plasmon lies under 5 eV.", "At 633 nm, depending on the polarisation, the reflectance runs from 64 to 70%, a contrast of 6 points.", "The absorption of a small sphere of it in water has no strong, clear peak between 0.5 and 5 eV, but rises to 96 μm² per μm³ by 5 eV. The sphere's plasmon needs ε₁ near −3.5 and a small ε₂.", "The remaining notes are on the crystal's structure and ground state.", "The crystal's structure is within 0.1 Å of space group Cm."]}, "run_times": {"this_property": ["r²SCAN single point with independent-particle optics (6 atoms, 528 k-points, 264-point k-mesh for the optics, 93 bands, k·p interpolation between the k-points): 66 s on 16 vCPUs (AMD EPYC)."]}}